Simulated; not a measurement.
{"formula": "NaH", "space_group": "Fm-3m", "property": "effective masses", "method": {"name": "r²SCAN without spin–orbit coupling or phonons, as the bare bands' conductivity masses, averaged over each edge's carriers at 300 K", "program": "The DFT code and BoltzTraP2 26.3.1", "known_error": "In our tests against HSE06 with spin–orbit coupling, r²SCAN's mean masses were 8% off for the electrons of 12 semiconductors and 13% off for the holes of nine, which were mostly too light."}, "notes": ["The distance to the next band is the least at one k-point, among the states within 0.1 eV of the edge.", "The remaining notes are on the crystal's structure and ground state.", "The gap in r²SCAN is typically 20 to 30% too narrow, by our tests."], "caution": "The crystal's structure or ground state is in some doubt; see the notes after the results.", "structure": {"cell": {"a": 4.796}, "sites": [["Na", "4a", 0, 0, 0], ["H", "4b", 0.5, 0.5, 0.5]], "relaxed_in": "r²SCAN", "starting_structure": "a measured one from the Crystallography Open Database"}, "values": {"electron_mass_mₑ": 0.48, "electron_density_of_states_mass_mₑ": 1.5, "effective_density_of_conduction_states_at_300_K_per_cm3": 4.8e+19, "conduction_bottom_at": "L", "distance_to_the_next_conduction_band_eV": "over 5", "hole_mass_mₑ": 1.6, "hole_density_of_states_mass_mₑ": 6.5, "effective_density_of_valence_states_at_300_K_per_cm3": 4.1e+20, "valence_top_at": "W", "distance_to_the_next_valence_band_eV": "over 3"}, "ground_state": {"method": "r²SCAN", "program": "dft", "energy_above_hull_meV_per_atom": 0, "magnetic_order": "none"}, "notes_on_the_results": {"notes": ["Electrons, whose edge lies at L: 0.48 mₑ in all directions. Their density-of-states mass, with all bands and valleys, is 1.54 mₑ. At the edge's own wavevector, the next band lies 7.44 eV higher. Among the states within 0.1 eV of the edge, that vertical distance falls to about 6.82 eV.", "Holes, whose edge lies at W: 1.58 mₑ in all directions. Their density-of-states mass, with all bands and valleys, is 6.49 mₑ. At the edge's own wavevector, the next band lies 22.80 eV lower. Among the states within 0.1 eV of the edge, that vertical distance falls to about 22.70 eV.", "The remaining notes are on the crystal's structure and ground state.", "Its volume ends 5% smaller than in the measured structure from which it began, which is beyond the usual error."]}, "run_times": {"this_property": ["r²SCAN single point with band energies, 6 runs (2 atoms, 7×7×7 k-mesh): from 3 s (bands at 72 k-points) to 5 s (bands at 190 k-points) on 4 vCPUs, summing to 23 s.", "BoltzTraP2, band interpolation and Boltzmann transport (2 atoms, 2 bands, 684 irreducible k-points): 62 s on 4 vCPUs (AMD EPYC).", "Together these used 5.7 vCPU-minutes."]}}